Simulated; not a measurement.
{"formula": "LaP5O14", "space_group": "P2_1/c", "property": "electric field gradients and quadrupole couplings", "method": {"name": "r²SCAN", "program": "dft", "known_error": "In our tests on 74 crystals, 83 quadrupole couplings of various elements lay typically 10% from the measured ones, and within 25% four times in five, though small ones can be far off."}, "notes": ["The gradients are for atoms at rest. Vzz is the tensor's principal value of largest size. A coupling is the size of eQVzz/h, for the isotope's tabulated quadrupole moment Q (Stone, IAEA, INDC(NDS)-0833, 2021). A site's number counts its element's sites in the structure's order.", "The remaining notes are on the crystal's structure and ground state.", "The gap in r²SCAN is typically 20 to 30% too narrow, by our tests."], "caution": "Some of these results are doubtful; see the notes after them.", "values": {"sites": {"La": {"Vzz_1e21_V_per_m2": 9.76, "asymmetry": 0.86, "Vzz_axis": "at 58° to its shortest bond (to O)", "isotope": "139La", "quadrupole_coupling_size_MHz": 48.6, "highest_NQR_line_MHz": 9.6}, "P1": {"Vzz_1e21_V_per_m2": -8.93, "asymmetry": 0.48}, "P2": {"Vzz_1e21_V_per_m2": -9.05, "asymmetry": 0.46}, "P3": {"Vzz_1e21_V_per_m2": -5.15, "asymmetry": 0.19}, "P4": {"Vzz_1e21_V_per_m2": -5.23, "asymmetry": 0.23}, "P5": {"Vzz_1e21_V_per_m2": -9.42, "asymmetry": 0.57}, "O1": {"Vzz_1e21_V_per_m2": 8.21, "asymmetry": 0.15, "isotope": "17O", "quadrupole_coupling_size_MHz": 5.08, "highest_NQR_line_MHz": 1.52}, "O2": {"Vzz_1e21_V_per_m2": 8.37, "asymmetry": 0.09, "isotope": "17O", "quadrupole_coupling_size_MHz": 5.18, "highest_NQR_line_MHz": 1.55}, "O3": {"Vzz_1e21_V_per_m2": 8.38, "asymmetry": 0.02, "isotope": "17O", "quadrupole_coupling_size_MHz": 5.19, "highest_NQR_line_MHz": 1.56}, "O4": {"Vzz_1e21_V_per_m2": 14.0, "asymmetry": 0.32, "isotope": "17O", "quadrupole_coupling_size_MHz": 8.64, "highest_NQR_line_MHz": 2.54}, "O5": {"Vzz_1e21_V_per_m2": 13.6, "asymmetry": 0.35, "isotope": "17O", "quadrupole_coupling_size_MHz": 8.44, "highest_NQR_line_MHz": 2.47}, "O6": {"Vzz_1e21_V_per_m2": 8.74, "asymmetry": 0.07, "isotope": "17O", "quadrupole_coupling_size_MHz": 5.41, "highest_NQR_line_MHz": 1.62}, "O7": {"Vzz_1e21_V_per_m2": 8.19, "asymmetry": 0.02, "isotope": "17O", "quadrupole_coupling_size_MHz": 5.07, "highest_NQR_line_MHz": 1.52}, "O8": {"Vzz_1e21_V_per_m2": 13.6, "asymmetry": 0.39, "isotope": "17O", "quadrupole_coupling_size_MHz": 8.39, "highest_NQR_line_MHz": 2.45}, "O9": {"Vzz_1e21_V_per_m2": 8.16, "asymmetry": 0.01, "isotope": "17O", "quadrupole_coupling_size_MHz": 5.05, "highest_NQR_line_MHz": 1.52}, "O10": {"Vzz_1e21_V_per_m2": 13.8, "asymmetry": 0.34, "isotope": "17O", "quadrupole_coupling_size_MHz": 8.55, "highest_NQR_line_MHz": 2.51}, "O11": {"Vzz_1e21_V_per_m2": 14.4, "asymmetry": 0.26, "isotope": "17O", "quadrupole_coupling_size_MHz": 8.89, "highest_NQR_line_MHz": 2.63}, "O12": {"Vzz_1e21_V_per_m2": 14.4, "asymmetry": 0.23, "isotope": "17O", "quadrupole_coupling_size_MHz": 8.94, "highest_NQR_line_MHz": 2.66}, "O13": {"Vzz_1e21_V_per_m2": 8.57, "asymmetry": 0.15, "isotope": "17O", "quadrupole_coupling_size_MHz": 5.3, "highest_NQR_line_MHz": 1.58}, "O14": {"Vzz_1e21_V_per_m2": 8.61, "asymmetry": 0.15, "isotope": "17O", "quadrupole_coupling_size_MHz": 5.33, "highest_NQR_line_MHz": 1.59}}}, "structure": {"cell": {"a": 8.828, "b": 9.157, "c": 13.162, "beta": 90.67}, "sites": [["La", "4e", 0.2233, 0.1896, 0.0016], ["P", "4e", 0.0102, 0.5081, 0.7071], ["P", "4e", 0.1874, 0.7485, 0.4996], ["P", "4e", 0.2528, 0.5481, 0.1639], ["P", "4e", 0.2767, 0.5521, 0.8376], ["P", "4e", 0.4919, 0.0025, 0.8226], ["O", "4e", 0.0351, 0.6844, 0.992], ["O", "4e", 0.0824, 0.1187, 0.8466], ["O", "4e", 0.0866, 0.1125, 0.1539], ["O", "4e", 0.0882, 0.5665, 0.2043], ["O", "4e", 0.1328, 0.5989, 0.7741], ["O", "4e", 0.211, 0.589, 0.498], ["O", "4e", 0.27, 0.0935, 0.3831], ["O", "4e", 0.2747, 0.6915, 0.1007], ["O", "4e", 0.2824, 0.0877, 0.6087], ["O", "4e", 0.2971, 0.682, 0.9139], ["O", "4e", 0.3605, 0.5793, 0.2563], ["O", "4e", 0.4144, 0.582, 0.767], ["O", "4e", 0.4171, 0.1143, 0.1295], ["O", "4e", 0.4236, 0.1207, 0.883]], "relaxed_in": "r²SCAN", "starting_structure": "a calculated one from the Materials Project"}, "ground_state": {"method": "r²SCAN", "program": "dft", "energy_above_hull_meV_per_atom": 0, "magnetic_order": "none"}, "notes_on_the_results": {"notes": ["Where the asymmetry is near 1, Vzz's sign and axis say little."]}, "run_times": {"this_property": ["r²SCAN single point with electric field gradients (80 atoms, 36 k-points): 40 s on 16 vCPUs (AMD EPYC)."]}}